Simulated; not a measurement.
{"step": "Si2H6* + I* → SiH3SiH2* + HI*", "face": "Cu(111)", "about": "Part of a network of reactions for the thermal atomic layer deposition of Cu on itself. The slab was cut from the crystal at rev-vdW-DF2's lattice (a = 3.608 Å), and is 6.2 Å thick, with its lowest 50% of atoms held. In rev-vdW-DF2's tests of this slab with Cl, CO and an adatom, a finer k-mesh than the energies' moved an energy of adsorption by up to 0.02 eV (1.4%), a wider cell (where the site was the same) by 0.03 eV (2.2%), and more held layers by 0.04 eV (3.0%), where the percentages are of those energies' mean size.", "method": "Plane-wave PAW DFT in our DFT code. rev-vdW-DF2 made the structures and vibrations, from starts that learned potentials proposed, and r²SCAN+rVV10, optB88-vdW and RPBE are single points on those structures. optB88-vdW is close kin to rev-vdW-DF2, so their agreement shows little, and RPBE has no dispersion, so it binds large fragments too weakly. A star marks what is adsorbed. Each fragment is alone in its cell on a clean face, where a film that grows is crowded and rough. Energies are electronic, with no zero-point energy unless they say so. The slab is Cu64, with its lowest 32 atoms held, in a cell of 0.90 nm² by 22.5 Å, with a dipole correction. Its k-mesh is 2×2 shifted for structures and 4×4 shifted for energies, which are extrapolated from a Gaussian smearing of 0.2 eV. Each energy had a search for lower electronic states. rev-vdW-DF2's also tested for a magnet, and the other methods have spin only where it found one. Wavenumbers are with the slab held still, so by the reduced mass the stretch of a bond to one of its atoms is too low, by up to about half where that atom is much the lighter. Reactants and products are each at their lowest found, and apart, from runs that aren't among those timed here. For a metal complex that any cycle doses, a whole silane, H2, O2, O3 and N2O, that is only among the forms in which it lands from the gas. Atoms count as bonded within 1.22 times the sum of their covalent radii plus 0.1 Å, and hollows of different stacking aren't told apart.", "search": "The learned potential PET-MAD began 36 scans and 80 guesses with the bonds half made, and refined the lowest. Another learned potential climbed from 32 copies of the lowest tops. DFT tried 1 of the lowest paths, and a lower one may exist. Moves between sites and conformers are taken to be faster than the step. One calculator jumped between all these structures, which is the likely cause of any warning on its trajectory's energy.", "known_errors": ["Against 15 barriers of small molecules on Ru, Rh, Ir and NiAl, derived from measurements (three are those of functionals that match molecular beams, one of them RPBE), the mean absolute error was 0.41 eV (46% of the mean size) in rev-vdW-DF2, 0.50 (55%) in r²SCAN+rVV10, 0.35 (39%) in optB88-vdW and 0.16 (18%) in RPBE. On average rev-vdW-DF2 put the 7 from the gas 0.56 eV (77%) too low, the 5 splittings on the surface 0.29 eV (31%) too low and the 3 recombinations 0.28 eV (22%) too high. In rev-vdW-DF2, 29 differences between them of over 0.2 eV (0.87 on average) were 58% off, and 86% had the right sign. So rev-vdW-DF2 missed our pass mark (0.2 eV and 25%, with differences under 50% off and 85% right in sign). RPBE met it. Trends between faces are barely tested. No measured case had a halogen, a precursor or a large ligand, or was on Mo or a silicide.", "A random 162 steps were searched again on PET-MAD alone, about three times as hard and from another seed. In rev-vdW-DF2 its top was over 0.1 eV lower (about 14% of a typical barrier) in 24, and that much higher in 11. Only 10 of the lower ones were converged saddles that lead to the products, and those were at most 0.5 eV lower.", "As a test of the program alone, VASP made r²SCAN+rVV10 single points on the same structures for 1099 steps of smaller fragments without spin. Its barriers differed from our DFT code's by a mean 0.004 eV (0.6% of their mean size), and by at most 0.03."], "outcome": "On the lowest proposed path DFT couldn't converge this step's saddle, so the barrier is only an estimate, which may be too high or too low. The top is no stationary point: DFT relaxed it with its reacting coordinates held where PET-MAD's path was highest, and with springs on any other bond within the adsorbate that was about to part. ", "reaction_energy_eV": {"rev-vdW-DF2": 1.46, "r²SCAN+rVV10": 1.67, "optB88-vdW": 1.48, "RPBE": 1.37, "range": "0.30 eV, 20% of their mean size (0.21 eV without RPBE)", "signs": "agree"}, "in_rev-vdW-DF2": {"apart": {"Si2H6*": "Si to 3 Cu (×2); H to 1 Cu (×2)", "I*": "I to 3 Cu", "HI*": "I to 1 Cu", "SiH3SiH2*": "Si to 3 Cu; H to 1 Cu (×2); Si to 2 Cu"}, "at_the_top": {"bonds_to_the_slab_Å": {"Si1–Cu(s)": [2.33, 2.47, 2.48], "Si5–Cu(s)": [2.47, 2.58, 2.62], "H6–Cu(s)": [1.73], "H7–Cu(s)": [1.77], "I9–Cu(s)": [2.73]}, "own_bonds_Å": {"Si1–H3": 1.5, "Si1–H4": 1.57, "Si1–Si5": 2.5, "Si5–H6": 1.58, "Si5–H7": 1.57, "Si5–H8": 1.51, "H2–I9": 1.78}, "bader_charge_e": -0.02, "bader_charges_e": {"Si1": 1.21, "H2": 0.1, "H3": -0.61, "H4": -0.52, "Si5": 1.66, "H6": -0.57, "H7": -0.59, "H8": -0.59, "I9": -0.1}, "work_function_eV": {"clean": 5.02, "with_it": 4.48}, "d_band_centre_of_the_bonded_atoms_when_clean_eV": -2.44, "largest_move_of_a_slab_atom_Å": 0.1, "wavenumbers_cm-1": "26i 12 51 58 97 118 121 242 284 314 343 422 441 449 512 590 620 681 883 1042 1079 1166 1575 1668 1795 2032 2070", "structure_Å": "Si1 0.00 0.00 1.92; H2 1.91 0.72 2.82; H3 -0.27 -1.04 2.97; H4 0.79 1.00 2.84; Si5 -2.14 1.28 2.10; H6 -2.29 2.83 1.80; H7 -3.52 0.57 1.84; H8 -2.27 1.41 3.60; I9 3.68 0.59 2.80; Cu(s) 0.21 -1.59 0.04; Cu(s) -1.09 0.63 -0.04; Cu(s) 1.45 0.59 0.00; Cu(s) -2.35 2.88 0.08; Cu(s) -3.65 0.60 0.07; Cu(s) 3.99 0.62 0.09"}}, "run_times": ["a search for a fragment's poses with the learned potential PET-MAD (72 atoms): 480 s on 16 vCPUs (Intel Xeon).", "a search for a step's saddles with the learned potential PET-MAD (73 atoms): 1,671 s on 16 vCPUs (Intel Xeon).", "rev-vdW-DF2 search for a saddle and its ends in our DFT code, with the learned potential PET-MAD choosing the steps (73 atoms): 2,593 s on 16 vCPUs (AMD EPYC).", "rev-vdW-DF2 relaxation of a slab in our DFT code (64 atoms): 33 s on 16 vCPUs (AMD EPYC).", "rev-vdW-DF2 single point on a slab in our DFT code, with a search for lower electronic states, 3 runs (64 to 73 atoms): 61 to 339 s each on 16 vCPUs (AMD EPYC, Intel Xeon).", "r²SCAN+rVV10 single point on a slab in our DFT code, with a search for lower electronic states, 2 runs (64 to 73 atoms): 156 to 255 s each on 16 vCPUs (AMD EPYC).", "optB88-vdW single point on a slab in our DFT code, with a search for lower electronic states, 2 runs (64 to 73 atoms): 51 s each on 16 vCPUs (AMD EPYC).", "RPBE single point on a slab in our DFT code, with a search for lower electronic states, 2 runs (64 to 73 atoms): 38 to 42 s each on 16 vCPUs (AMD EPYC).", "searches for saddles and their ends with a learned potential, and not DFT (73 atoms): 22 s on one shared H100.", "rev-vdW-DF2 force constants of an adsorbate by finite differences in our DFT code, 2 runs (73 atoms): 396 to 425 s each on 16 vCPUs (AMD EPYC, Intel Xeon)."]}